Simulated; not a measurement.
{"formula": "La2MgZn4Ga3", "space_group": "P-4m2", "property": "surface energy and work function", "of": {"face": "(1 0 0)", "terminations": ["LaZn2Ga2, with LaMgZn2Ga at 2.16 Å beneath it as cut", "LaMgZn2Ga, with LaZn2Ga2 at 2.16 Å beneath it as cut"]}, "method": {"name": "r²SCAN on a slab", "program": "dft", "known_error": "In our r²SCAN tests, work functions were 0.2 eV too low on average and up to 0.7 (37 faces of 16 crystals), and five elements' mean surface energies within 21% of measurement; compounds' are untested."}, "notes": ["The surface stress is rough: in our test on one face of a metal, it went from 0.8 to 1.9 N/m with the mesh and the thickness.", "The cut breaks 12.9 La–Zn (3.33 to 3.34 Å), 10.7 La–Ga (3.27 to 3.57 Å), 6.4 Zn–Ga (2.57 to 2.64 Å), 4.3 Mg–Ga (3.06 Å), 4.3 Zn–Zn (3.06 Å), 2.1 La–Mg (3.57 Å) and 2.1 Mg–Zn (2.64 Å) bonds per nm², for the two new faces together.", "The slab's two sides differ, so its energy and stress are their means, and any pair of numbers is in the order of the terminations.", "The slab is bare and stoichiometric. A learned potential (PET-OMat) chose its cut and starting positions, from which r²SCAN relaxed it, with its middle held. A reconstruction may have been missed, and no other thickness was tried."], "structure": {"cell": {"a": 4.322, "c": 10.789}, "sites": [["La", "2g", 0, 0.5, 0.2637], ["Mg", "1a", 0, 0, 0], ["Zn", "1c", 0.5, 0.5, 0.5], ["Zn", "1d", 0, 0, 0.5], ["Zn", "2g", 0, 0.5, 0.8587], ["Ga", "1b", 0.5, 0.5, 0], ["Ga", "2g", 0, 0.5, 0.6295]], "relaxed_in": "r²SCAN", "starting_structure": "a calculated one from the Alexandria database", "slab": {"atoms": 30, "thickness_A": 13.0, "surface_cell": {"a": 4.32, "b": 10.79, "gamma": 90.0}}}, "values": {"mean_surface_energy_J_per_m2": 1.25, "work_function_eV": [3.85, 3.8], "mean_tensile_surface_stress_averaged_over_directions_N_per_m": 1.2, "outer_atoms_move_out_from_slab_middle_A": [{"La": -0.04, "Zn": 0.06, "Ga": {"least": -0.13, "greatest": 0.06}}, {"La": -0.06, "Mg": 0.13, "Zn": {"least": -0.09, "greatest": 0.05}, "Ga": 0.05}]}, "ground_state": {"method": "r²SCAN", "program": "dft", "energy_above_hull_meV_per_atom": 8, "magnetic_order": "none"}, "run_times": {"this_property": ["The learned potential PET-OMat, first guess at the structure, which DFT may not use (10 atoms): 8 s on 4 vCPUs (AMD EPYC).", "The learned potential PET-OMat, screening and relaxations of candidate slabs, 3 runs (at most 112 atoms): from 28 s (1 face) to 5.7 min (13 faces) on 16 vCPUs (AMD EPYC), summing to 6.7 min.", "r²SCAN relaxation in a fixed cell, 4 runs (cell with vacuum): from 20 s (10 atoms, 81 k-points, 5 steps) to 69 s (40 atoms, 18 k-points, 6 steps) on 16 vCPUs, summing to 2.9 min.", "r²SCAN single point, 7 runs: from 18 s (10 atoms, 1,170 k-points) to 76 s (40 atoms, 45 k-points, cell with vacuum) on 16 vCPUs, summing to 4.9 min.", "r²SCAN single point (10 atoms, 169 k-points, cell with vacuum): 41 s on 4 vCPUs (AMD EPYC).", "Together these used 3.9 vCPU-hours.", "These runs were for 4 cuts of its faces together."]}}